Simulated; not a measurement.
{"formula": "IrPt2Cu", "space_group": "R-3m", "property": "relaxed structure and formation energy", "method": {"name": "r²SCAN", "program": "dft", "known_error": "On alloys and other crystals with few anions or none in our tests, it missed measured formation enthalpies by 0.05 eV per atom and volumes by 1.5% on average. Its competing phases and elements may have used any of our builds. Put on one zero, their energies agreed within 0.13 meV per atom in nine of ten, but about one magnetic run in fifty ended in another state."}, "notes": ["A learned potential took the relaxation's first steps, and DFT finished it. No distortion of lower symmetry was looked for, except any that an order of spins or orbitals brings, so the crystal may be unstable against one.", "The values with spin–orbit coupling rest on a further run, with no atom moved. All the others leave it out.", "The hull is built from a list of measured and predicted phases of these elements, in the same method. Most of those were relaxed by a learned potential and then loosely by DFT, which in a few left the potential's cell as it was.", "In our tests the cohesive energies of 22 transition metals missed by 0.4 eV per atom on average, and a compound carries its elements' errors in proportion.", "The states at the Fermi level are averaged over about 0.1 eV.", "The formation energy is relative to fcc Ir, fcc Pt and fcc Cu.", "Our list of phases has no other structure of this formula, so none was compared."], "structure": {"cell": {"a": 2.734, "c": 26.293}, "sites": [["Ir", "3a", 0, 0, 0], ["Pt", "6c", 0, 0, 0.2472], ["Cu", "3b", 0, 0, 0.5]], "relaxed_in": "r²SCAN", "before_relaxation": {"source": "a calculated one from the Alexandria database", "space_group": "R-3m", "cell": {"a": 2.749, "c": 26.772}, "sites": [["Ir", "3a", 0, 0, 0], ["Pt", "6c", 0, 0, 0.2472], ["Cu", "3b", 0, 0, 0.5]]}}, "values": {"formation_energy_eV_per_atom": -0.011, "energy_above_hull_meV_per_atom": 106, "cohesive_energy_eV_per_atom": 5.61, "band_gap_eV": 0.0, "states_at_fermi_level_per_eV_per_atom": 0.99, "unenhanced_sommerfeld_coefficient_mJ_per_K2_per_mol_of_atoms": 2.34, "density_g_per_cm3": 18.9, "volume_Å3_per_atom": 14.18, "magnetic_order": "none", "formation_energy_with_spin_orbit_eV_per_atom": -0.014, "band_gap_with_spin_orbit_eV": 0.0, "states_at_fermi_level_with_spin_orbit_per_eV_per_atom": 0.94, "dimensions_of_bonding": 3, "is_polar": false, "nearest_neighbours_Å": {"Pt–Cu": 2.64, "Ir–Ir": 2.73}, "neighbours": {"Ir": "6 Ir at 2.73 Å and 6 Pt at 2.76 Å [cuboctahedron]", "Pt": "3 Cu at 2.64 Å, 6 Pt at 2.73 Å and 3 Ir at 2.76 Å [cuboctahedron]", "Cu": "6 Pt at 2.64 Å and 6 Cu at 2.73 Å [cuboctahedron]"}, "lowest_mixture_of_other_formulas": [{"formula": "Pt3Cu", "space_group": "Cmmm", "share_of_atoms": 0.5, "formation_energy_eV_per_atom": -0.141, "structure_is_from": "Alexandria"}, {"formula": "PtCu", "space_group": "R-3m", "share_of_atoms": 0.25, "formation_energy_eV_per_atom": -0.184, "structure_is_from": "the Materials Project"}, {"formula": "Ir", "share_of_atoms": 0.25}], "energy_above_that_mixture_meV_per_atom": 106}, "notes_on_the_results": {"notes": ["No lower state came from starting with parallel or opposed spins."]}, "run_times": {"relaxation_and_ground_state": ["The learned potential PET-MAD, first guess at the structure, which DFT may not use (4 atoms): 10 s on 4 vCPUs (Intel Xeon).", "r²SCAN single point, 9 runs: from 5 s (4 atoms, 784 k-points, light settings) to 27 s (8 atoms, 392 k-points, spin-polarised, light settings) on 4 vCPUs (Intel Xeon), summing to 1.8 min.", "r²SCAN single point, 4 runs (8 atoms, 392 k-points, spin-polarised, light settings): 5 to 21 s each on 16 vCPUs, summing to 46 s.", "r²SCAN relaxation (4 atoms, 784 k-points, 6 steps): 16 s on 4 vCPUs (Intel Xeon).", "r²SCAN relaxation (4 atoms, 3,456 k-points, 6 steps): 18 s on 16 vCPUs (Intel Xeon).", "r²SCAN single point with band energies (4 atoms, 784 k-points, bands at 338 k-points): 12 s on 4 vCPUs (Intel Xeon).", "r²SCAN single point with density of states (4 atoms, 2,646 k-points): 14 s on 4 vCPUs (Intel Xeon).", "r²SCAN+SOC single point with density of states (4 atoms, 2,646 k-points): 22 s on 16 vCPUs (Intel Xeon).", "Together these used 34 vCPU-minutes."]}}